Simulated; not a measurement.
{"formula": "Ag9Zn2Ga", "space_group": "P4/mmm", "property": "orbital make-up of the electronic states", "method": {"name": "r²SCAN, with Löwdin's projections of the states", "program": "our DFT code", "known_error": "In our tests on 61 crystals, our DFT code and VASP agreed within 0.05 eV on a centre and 1 point on a share nine times in ten, but another choice of orbitals often changes a share by 10 to 60% of itself, and typically moves a centre by 0.1 eV, or by 0.3 for an early metal's d and 0.7 for a metal's p."}, "notes": ["Our DFT code projects the states on free atoms' orbitals, made orthogonal by Löwdin's method, and our own script averages over energy, so counts and shares are approximate.", "A shell's centre is the mean energy of the middle 80% of its filled states, over all its element's atoms, and its marks are the means around their 10% and 90% points. Its count includes its share of the bonds, so a formally empty shell has one too.", "In our tests against measurement (in arXiv:1505.05245 and arXiv:2007.11150), r²SCAN put the d states of Zn and Cd 1.6 to 3.2 eV too high.", "Energies are from the Fermi level, and states are counted down to −12 eV, or −17 for Zn 3d, Ga 4s and Ga 4p. A shell may have gaps between its marks, so its centre is a mean and needn't be a level. Weight in a distant band can pull a mark far out, and the centre too.", "Densities of states are of both spins, and are converged to about 5%, except beside narrow peaks and in dips. Those at the Fermi level are averaged over about 0.1 eV, so beside a steep edge they take in its tail."], "caution": "Some of these results are doubtful; see the notes after them.", "structure": {"cell": {"a": 4.051, "c": 12.15}, "sites": [["Ag", "1a", 0, 0, 0], ["Ag", "2e", 0, 0.5, 0.5], ["Ag", "2g", 0, 0, 0.3345], ["Ag", "4i", 0, 0.5, 0.169], ["Zn", "2h", 0.5, 0.5, 0.3348], ["Ga", "1c", 0.5, 0.5, 0]], "relaxed_in": "r²SCAN", "starting_structure": "a calculated one from the Alexandria database"}, "values": {"filled_shells": {"Ag 4d": {"electrons_per_atom": 9.9, "centre_eV": -5.06, "lower_mark_eV": -6.4, "upper_mark_eV": -3.7}, "Zn 3d": {"electrons_per_atom": 10.0, "centre_eV": -7.7, "lower_mark_eV": -7.8, "upper_mark_eV": -7.0}, "Ga 4s": {"electrons_per_atom": 1.5, "centre_eV": -6.34, "lower_mark_eV": -8.9, "upper_mark_eV": -1.5}, "Ga 4p": {"electrons_per_atom": 2.6, "centre_eV": -3.32, "lower_mark_eV": -6.6, "upper_mark_eV": -0.4}}, "states_at_the_fermi_level_per_eV_per_atom": 0.28, "mean_states_per_eV_per_atom_in_ranges_from_the_fermi_level": {"−1.5 to 0 eV": 0.27, "−0.3 to 0 eV": 0.3, "0 to 0.3 eV": 0.25, "0 to 1.5 eV": 0.26}, "shares_at_the_fermi_level_percent": {"Ga 4p": 19, "Ag 4d": 13, "Ga 4s": 3, "the rest": 66}, "states_at_the_fermi_level_per_eV_per_atom_of_its_element": {"Ag 4d": 0.047, "Zn 3d": 0.004, "Ga 4s": 0.085, "Ga 4p": 0.63}}, "ground_state": {"method": "r²SCAN", "program": "our DFT code", "energy_above_hull_meV_per_atom": 26, "magnetic_order": "none"}, "notes_on_the_results": {"notes": ["Within 1.5 eV of the Fermi level the density of states, per eV and atom and averaged over about 0.1 eV, is highest (0.31) at −0.35 eV. Within 1.5 eV of the Fermi level it is lowest (0.16) at −1.40 eV.", "The rest of the states lies in shells that aren't named, such as most elements' outer s, or in no orbital, as between the atoms. At the Fermi level it is so large that the named shells are a poor description. Most metals' empty p shells aren't projected on, so their neighbours' counts and shares take in part of that weight."]}, "run_times": {"this_property": ["Our DFT code, r²SCAN single point with density of states (12 atoms, 243 k-points, 1,536-point k-mesh for the density of states): 28 s on 16 vCPUs (Intel Xeon)."]}}